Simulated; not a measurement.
{"formula": "Mg2PtCu", "space_group": "Fm-3m", "property": "optical response and colour of a metal", "method": {"name": "r²SCAN", "program": "dft", "known_error": "In our tests on 21 metals, its reflectance near 633 nm missed the measured one by 4 percentage points in the median, but by 19 to 28 in copper, TiN and AuAl₂, and in an earlier test by 38 in VN."}, "notes": ["The spectrum is that of independent particles, without local fields or spin–orbit coupling. The free electrons' damping isn't calculated, but taken as 0.1 eV. The transitions between bands are smeared by 0.1 eV, and their lifetimes, which would smooth peaks and dips, are left out.", "A reflectance is a flat surface's at normal incidence, and the colour is that of its mirror reflection in daylight. They and ε are means over polarisations. The film is free-standing and has that mean ε, and the sunlight is AM1.5G. The sphere is far smaller than the wavelength, and a value for a range is a mean over photon energy. The dip is the lowest clear local minimum from 390 to 750 nm, and its place is only rough.", "r²SCAN puts the filled d bands of Cu too high, so any transitions from them begin too low, in a true metal by some tenths of an eV.", "The lowest plasmon is taken as the first energy at which ε₁ rises through zero with an ε₂ under 2, or under 5 if that zero is sharp. The strongest peak of energy loss can lie far higher. Over 8 eV ε₁ often grazes zero, so the plasmon can be many eV wide, and another zero could have counted. Its energy hasn't been tested against measurement."], "values": {"unscreened_plasma_energy_of_free_electrons_eV": 7.77, "lowest_plasmon_eV": 14.65, "interband_onset_eV": null, "reflectance_percent": {"450 nm": 69, "550 nm": 61, "633 nm": 74, "650 nm": 77}, "permittivity_at_633_nm": {"ε1": -12, "ε2": 8.3}, "dip_in_reflectance": {"wavelength_nm": 550, "reflectance_percent": 61}, "interband_ε2": {"0.5 eV": 38, "0.75 eV": 43, "1 eV": 35, "1.25 eV": 21, "1.5 eV": 9.4, "2 eV": 7.9, "3 eV": 6.2, "5 eV": 3.5}, "plasmonic_quality_−ε1/ε2_at_633_nm": 1.4, "colour_CIELAB": {"L*": 84, "a*": 6, "b*": -4, "C*": 7}, "sunlight_absorbed_by_an_opaque_piece_percent": 21, "daylight_through_a_10_nm_film_percent": 32, "absorption_of_a_small_sphere_in_water_um2_per_um3": {"400 to 700 nm": 21, "700 to 1350 nm": 1.9}, "mean_interband_ε2_from_800_to_2500_nm": 31}, "structure": {"cell": {"a": 6.258}, "sites": [["Mg", "8c", 0.25, 0.25, 0.25], ["Pt", "4a", 0, 0, 0], ["Cu", "4b", 0.5, 0.5, 0.5]], "relaxed_in": "r²SCAN", "starting_structure": "a calculated one from the Alexandria database"}, "ground_state": {"method": "r²SCAN", "program": "dft", "energy_above_hull_meV_per_atom": 29, "magnetic_order": "none"}, "notes_on_the_results": {"notes": ["The mean ε₁ first rises through zero at 7.55 eV, but with an ε₂ of 2.6 that is too damped to count as a plasmon. With such a loss a zero counts only if its width is under a fifth of its energy, and this one's width is 4.96 eV. The lowest zero that is sharp, or has little loss, is the plasmon at 14.65 eV.", "Up to 8 eV, the mean ε₂ of the transitions between bands has local peaks of 51 at 0.6 eV, 13 at 2.4 eV and 3.8 at 6.1 eV. It is already over 1 at 0.3 eV, the lowest energy that is looked at, so no onset is given. A clear window, in which it stays under 1 just above the plasmon, is looked for only where the plasmon lies under 5 eV.", "Between 0.5 and 5 eV, a small sphere of it in water absorbs with its most prominent peak at 2.16 eV, where its cross-section for each volume is 19 μm² per μm³ and ε is −7.7 + 11i. By 5 eV that cross-section has risen further, to 136. The sphere's plasmon needs ε₁ near −3.5 and a small ε₂."]}, "run_times": {"this_property": ["r²SCAN single point with independent-particle optics (4 atoms, 1,024 k-points, 55 bands, k·p interpolation between the k-points): 19 s on 4 vCPUs (AMD EPYC)."]}}